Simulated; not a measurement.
{"formula": "Ba2Pd6Sb", "space_group": "C2/m", "property": "optical response and colour of a metal", "method": {"name": "r²SCAN", "program": "dft", "known_error": "In our tests on 21 metals, its reflectance near 633 nm missed the measured one by 4 percentage points in the median, but by 19 to 28 in copper, TiN and AuAl₂, and in an earlier test by 38 in VN."}, "notes": ["The spectrum is that of independent particles, without local fields or spin–orbit coupling. The free electrons' damping isn't calculated, but taken as 0.1 eV. The transitions between bands are smeared by 0.1 eV, and their lifetimes, which would smooth peaks and dips, are left out.", "A reflectance is a flat surface's at normal incidence, and the colour is that of its mirror reflection in daylight. They and ε are means over polarisations. The film is free-standing and has that mean ε, and the sunlight is AM1.5G. The sphere is far smaller than the wavelength, and a value for a range is a mean over photon energy.", "The lowest plasmon is taken as the first energy at which ε₁ rises through zero with an ε₂ under 2, or under 5 if that zero is sharp."], "values": {"unscreened_plasma_energy_of_free_electrons_eV": 3.4, "least_unscreened_plasma_energy_over_polarisations_eV": 2.81, "polarisation_of_plasmon_and_onset": "in the direction in which the crystal conducts best", "lowest_plasmon_eV": null, "interband_onset_eV": null, "reflectance_percent": {"450 nm": 42, "550 nm": 46, "633 nm": 47, "650 nm": 47}, "permittivity_at_633_nm": {"ε1": 0.76, "ε2": 13}, "interband_ε2": {"0.5 eV": 52, "0.75 eV": 26, "1 eV": 21, "1.25 eV": 19, "1.5 eV": 16, "2 eV": 13, "3 eV": 10, "5 eV": 6.9}, "colour_CIELAB": {"L*": 73, "a*": 1, "b*": 4, "C*": 5}, "sunlight_absorbed_by_an_opaque_piece_percent": 48, "daylight_through_a_10_nm_film_percent": 35, "width_of_hyperbolic_range_eV": 0.0, "absorption_of_a_small_sphere_in_water_um2_per_um3": {"400 to 700 nm": 20, "700 to 1350 nm": 7.6}, "mean_interband_ε2_from_800_to_2500_nm": 24}, "structure": {"cell": {"a": 10.49, "b": 5.952, "c": 6.393, "beta": 105.52}, "sites": [["Ba", "4i", 0.368, 0, 0.1853], ["Pd", "4i", 0.1167, 0, 0.6713], ["Pd", "8j", 0.1472, 0.2588, 0.3183], ["Sb", "2a", 0, 0, 0]], "relaxed_in": "r²SCAN", "starting_structure": "a calculated one from the Alexandria database"}, "ground_state": {"method": "r²SCAN", "program": "dft", "energy_above_hull_meV_per_atom": 75, "magnetic_order": "none"}, "notes_on_the_results": {"notes": ["The free electrons' plasma energy is 3.40 eV (4.3 at 36° from c, 2.9 at 20° from a and 2.8 along b). The plasmon is given for light polarised in the direction in which the crystal conducts best. That polarisation's ε₁ first rises through zero at 2.70 eV, but with an ε₂ of 9.6 that is too damped to count as a plasmon. That polarisation has no plasmon up to 24 eV.", "For light polarised in the direction in which the crystal conducts best, the ε₂ of the transitions between bands is already over 1 at 0.3 eV, the lowest energy that is looked at, so no onset is given.", "At 633 nm, by axis, ε is −4.3 + 13i perpendicular to the ab plane, 2.5 + 13i along a and 4.1 + 13i along b. Depending on the polarisation, the reflectance runs from 43 to 54%, a contrast of 11 points.", "The absorption of a small sphere of it in water has no strong, clear peak between 0.5 and 5 eV, but rises to 66 μm² per μm³ by 5 eV. The sphere's plasmon needs ε₁ near −3.5 and a small ε₂.", "From 0.75 eV to 4.97 eV, ε₁ is negative for one polarisation and positive for another, and that is the widest of several such stretches. But to count as hyperbolic it has to be larger in size than ε₂ in both, and no such range is 0.05 eV wide. Within that stretch it comes nearest at 1.96 eV, where ε is −4.3 + 13i perpendicular to the ab plane and 4.1 + 13i along b."]}, "run_times": {"this_property": ["r²SCAN single point with independent-particle optics (9 atoms, 360 k-points, 180-point k-mesh for the optics, 168 bands, k·p interpolation between the k-points): 32 s on 16 vCPUs (AMD EPYC)."]}}